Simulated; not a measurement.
{"formula": "AgInSe2", "space_group": "Pna2_1", "property": "band gap", "method": {"name": "HSE06, without phonons or spin–orbit coupling, but for the values that name the coupling", "program": "dft", "known_error": "In our tests on 80 compounds of Cu or Ag, HSE06 missed the measured gap by 0.35 eV on average, and was usually too narrow."}, "values": {"band_gap_eV": 1.04, "gap_type": "direct", "valence_top_at": "Γ", "conduction_bottom_at": "Γ", "least_direct_gap_eV": 1.04, "band_gap_with_spin_orbit_eV": 0.99}, "measured": ["Measured on AgInSe2 (chalcopyrite, I-42d): band gap 1.2 eV (direct).", "Measured on AgInSe2 (I-42d): band gap 1.18 eV.", "Measured on AgInSe2 (I-42d): band gap 1.2 eV (polycrystal, 295 K, optical transmittance).", "Measured on AgInSe2 (chalcopyrite, I-42d): band gap 1.24 eV (direct).", "Measured on AgInSe2 (I-42d): band gap 1.19 eV (optical transmission edge)."], "structure": {"cell": {"a": 7.324, "b": 8.603, "c": 7.016}, "sites": [["Ag", "4a", 0.092, 0.1224, 0], ["In", "4a", 0.0772, 0.6256, 0.0053], ["Se", "4a", 0.072, 0.626, 0.6342], ["Se", "4a", 0.0867, 0.1253, 0.6249]], "relaxed_in": "r²SCAN+rVV10", "starting_structure": "a calculated one from the Open Quantum Materials Database"}, "ground_state": {"method": "r²SCAN+rVV10", "program": "dft", "energy_above_hull_meV_per_atom": 0, "band_gap_eV": 0.49, "magnetic_order": "none"}, "notes_on_the_results": {"notes": ["The gap with spin–orbit coupling is HSE06's, less the 0.05 eV that the coupling takes from the gap in r²SCAN on this structure."]}, "run_times": {"this_property": ["HSE06 single point with band energies (16 atoms, 36 k-points, bands at 2 k-points): 86 s on 16 vCPUs (AMD EPYC).", "r²SCAN single point, 2 runs (16 atoms): 23 s (24 k-points) and 68 s (96 k-points) on 4 vCPUs (AMD EPYC).", "r²SCAN single point with band energies (16 atoms, 54 k-points, bands at 90 k-points): 39 s on 16 vCPUs (AMD EPYC).", "r²SCAN single point with band energies (16 atoms, 54 k-points, bands at 4 k-points): 43 s on 4 vCPUs (AMD EPYC).", "r²SCAN+SOC single point with band energies (16 atoms, 36 k-points, with a search for the band edges over many further k-points): 2.3 min on 16 vCPUs (AMD EPYC).", "Together these used 79 vCPU-minutes.", "Of these, the runs added for a study of the band edges with spin–orbit coupling (methods run: r²SCAN, r²SCAN+SOC) used 56 vCPU-minutes.", "A calculation may also rest on runs that weren't added for it."]}}